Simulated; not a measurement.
{"formula": "Nb4NiBi2", "space_group": "I4/mcm", "property": "electric field gradients and quadrupole couplings", "method": {"name": "r²SCAN", "program": "our DFT code", "known_error": "In our tests on 74 crystals, 83 quadrupole couplings of various elements lay typically 10% from the measured ones, and within 25% four times in five, though small ones can be far off."}, "notes": ["The gradients are for atoms at rest. Vzz is the tensor's principal value of largest size. A coupling is the size of eQVzz/h, for the isotope's tabulated quadrupole moment Q (Stone, IAEA, INDC(NDS)-0833, 2021, and for Bi arXiv:2503.19488). The gradients are calculated with harder PAW data than usual, which can change the gradients at elements other than Bi by about a tenth.", "Spin–orbit coupling is left out, which can move the gradients at and beside Bi. In our tests it moved some heavy elements' by next to nothing, and Bi's in Bi₂Se₃ by over half.", "The gradient at Ni is less sure than the known error says. In our repeats of gradients over 0.3 × 10²¹ V/m² that passed our other checks, our DFT code's and VASP's sizes differed by over a quarter at 17 of 48 sites of Ni and 12 of 44 of Ir, against 4% of all others."], "caution": "Some of these results are doubtful; see the notes after them.", "structure": {"cell": {"a": 10.749, "c": 4.817}, "sites": [["Nb", "16k", 0.0828, 0.1987, 0], ["Ni", "4a", 0, 0, 0.25], ["Bi", "8h", 0.1403, 0.6403, 0]], "relaxed_in": "r²SCAN", "starting_structure": "a calculated one, made by putting other elements into a structure from the Materials Project or the Crystallography Open Database and relaxing it with the learned potential PET-OMat"}, "values": {"sites": {"Nb": {"Vzz_1e21_V_per_m2": 6.27, "asymmetry": 0.49, "isotope": "93Nb", "quadrupole_coupling_size_MHz": 48.5, "highest_NQR_line_MHz": 7.93}, "Ni": {"Vzz_1e21_V_per_m2": 4.6, "asymmetry": 0.0, "isotope": "61Ni", "quadrupole_coupling_size_MHz": 18.0, "highest_NQR_line_MHz": 9.01}, "Bi": {"Vzz_1e21_V_per_m2": 9.28, "asymmetry": 0.06, "Vzz_axis": "at right angles to c", "isotope": "209Bi", "quadrupole_coupling_size_MHz": 94.7, "highest_NQR_line_MHz": 15.8}}}, "ground_state": {"method": "r²SCAN", "program": "our DFT code", "energy_above_hull_meV_per_atom": 28, "magnetic_order": "none"}, "notes_on_the_results": {"notes": ["Among the atoms of Bi, Vzz lies along 2 different directions.", "By Löwdin's projections, Bi's p orbital along the axis of Vzz holds 1.16 electrons, and the two across it 1.17 each on average. These counts move charge from anions to cations, so they compare only between sites with like neighbours, and to about 0.03 electron. In our tests an imbalance of under 0.2 electron followed the gradient poorly.", "At Nb and Ni, a coarser mesh of k-points may change the gradient by up to a quarter, or by 0.04 × 10²¹ V/m² where it is small."]}, "run_times": {"this_property": ["Our DFT code, r²SCAN single point with electric field gradients (14 atoms, 648 k-points, 800 eV cutoff): 42 s on 16 vCPUs (AMD EPYC).", "Our DFT code, r²SCAN single point with electric field gradients (14 atoms, 320 k-points, 800 eV cutoff): 83 s on 4 vCPUs (AMD EPYC).", "Our DFT code, r²SCAN single point (14 atoms, 320 k-points): 46 s on 4 vCPUs (AMD EPYC).", "Together these used 20 vCPU-minutes."]}}